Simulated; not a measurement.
{"formula": "Sr2MgWN4", "space_group": "Pmmn", "property": "Bader charges", "method": {"name": "r²SCAN, with Bader's analysis of the density", "program": "our DFT code", "known_error": "In our tests on over 100 crystals, our DFT code's and VASP's mean charges of an element differed by 0.01 e in the median, and by about 0.3 e at most, in perchlorates, where our DFT code's match a calculation with all the electrons."}, "notes": ["A Bader charge is not an oxidation state: in a salt it's usually smaller, and in an alloy it also counts how the atoms share the space.", "Our own script averages the atoms' charges, and gives any maximum of the density on a bond between two like atoms of a non-metal or metalloid to those atoms.", "The values leave out spin–orbit coupling.", "The remaining notes are on the crystal's structure and ground state.", "The gap in r²SCAN is typically 20 to 30% too narrow, by our tests."], "structure": {"origin_choice": 2, "cell": {"a": 5.935, "b": 7.112, "c": 6.16}, "sites": [["Sr", "4e", 0.25, 0.0019, 0.238], ["Mg", "2a", 0.25, 0.25, 0.7872], ["W", "2b", 0.25, 0.75, 0.7982], ["N", "4e", 0.25, 0.5219, 0.6443], ["N", "4f", 0.5047, 0.25, 0.0143]], "relaxed_in": "r²SCAN", "starting_structure": "a calculated one from the Alexandria database"}, "values": {"mean_charges_e": {"Sr": 1.51, "Mg": 1.69, "W": 2.33, "N": -1.76}, "mean_basin_volumes_Å3": {"Sr": 18.0, "Mg": 5.7, "W": 12.7, "N": 18.9}}, "ground_state": {"method": "r²SCAN", "program": "our DFT code", "energy_above_hull_meV_per_atom": 40, "magnetic_order": "none"}, "notes_on_the_results": {"notes": ["The remaining notes are on the crystal's structure and ground state.", "The crystal's relaxation began in space group Pmn2_1 with 16 atoms in the primitive cell, and ended within 0.03 Å of the higher symmetry of space group Pmmn."]}, "run_times": {"this_property": ["Our DFT code, r²SCAN single point with Bader charges (16 atoms, 150 k-points): 34 s on 4 vCPUs (AMD EPYC)."]}}